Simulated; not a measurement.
{"film": "amorphous InGaZnO₄ (cooled at 3 K/ps)", "defect": "one H in an oxygen vacancy", "method": "Plane-wave PAW DFT in VASP 6.6.1, with the potentials In_d, Ga_d_GW, Zn, O and H, at 450 eV, in a periodic amorphous cell of about 72 metal atoms, made self-consistent at the one k-point (¼, ¼, ¼). Each run begins with a rough one in PBEsol, which in a charged cell gives a BRMIX warning, as it starts from neutral atoms. Every run is a single point at a structure that r²SCAN relaxed in our DFT code, in a cell that a learned potential had quenched. A defect's structure is a minimum from a search about one site. It needn't be the lowest there, nor its charge the stable one. The cell has one defect for about 100 O, and a uniform background cancels any charge. Its O are matched to the perfect film's by the least movement, which also names any vacant site, and a distance from the defect is from the nearest of that site and its H. r²SCAN and LAK are meta-GGAs, and HSE06 is a screened hybrid. A shift is a core electron's binding energy, as XPS sees it, less its element's mean in the perfect cell. An initial-state shift has no hole, and is that of the depth of r²SCAN's 1s level, for the metals too. A shift with the hole comes from the cost in total energy of taking an electron from one atom's O 1s, In 3d, Ga 2p or Zn 2p shell and out of the cell, while the valence electrons relax, without spin, and the atoms and the other core electrons are held. That cost less the 1s level's depth is set against its mean over eight O, or two atoms of that metal, drawn at random from the perfect cell, and the difference is added to the initial-state shift. A defect's cell is aligned with the perfect one on the levels of the half of the atoms that lie furthest from the defect. The atoms described are any hydroxyl's O, the nearest metal to any H on metal and, where electrons are trapped, the nearby metal or pair of metals whose spheres gain most s electrons in r²SCAN. Beside an H, those must also match the metals that hold the electrons in our DFT code. If that leaves no O or no metal, the most changed one is added, which is that within 4 Å whose 1s level the defect moves most, up or down. In, Ga and Zn count as bonded to O within 2.65, 2.35 and 2.5 Å, and to H within 2.45, 2.2 and 2.25, and H to O within 1.3.", "film's_making": "The film is modelled by 8 cubic, periodic and stoichiometric cells of 168 atoms, with no surface and no hydrogen of their own. A learned potential cooled each from a melt, at 3 K/ps from 1,900 to 700 K, at no pressure. r²SCAN relaxed the cells to zero pressure, though a cube keeps a shear stress of about 1 GPa, and aged them: it put a vacancy (neutral, and +2) or a proton at each O, or a hydride beside each metal atom, relaxed, undid that and relaxed again, and kept any form that was over 0.04 eV lower with no O–O or metal–metal bond. A wider search can still find lower ones. A sputtered or ALD film isn't made so, and its structure may differ.", "known_errors": "An initial-state shift can have the wrong sign beside a defect: in our first 450 or so defects, r²SCAN's hole added 0.4 to 1.0 eV at a hydroxyl, and took 0.3 to 1.0 eV from a metal with trapped electrons, 0.2 ± 0.1 from a hydride's metal and 0.1 ± 0.2 from an O beside a vacancy. Beside a charged defect that was alone, with no free carriers, the shifts would be roughly 0.2 eV higher for each positive charge and lower for each negative one, which can be 100% of them, and that isn't added. The few drawn atoms leave the zero of the shifts with a hole unsure by about 0.04 eV, or 8% of a shift of 0.5 eV. In five defects' cells, a cutoff of 600 eV or four k-points moved r²SCAN's shifts by at most 0.01 eV, or 2% of their mean size. Between gases, such shifts were within about 5% of those of PySCF with all electrons, though each metal had only two or three gases. No larger cell was tried, and no second code has repeated a film.", "lab_check": "Against hydroxyls' measured O 1s shifts in eight crystalline hydroxides and oxyhydroxides, r²SCAN's were 14% (0.16 eV) off on average, mostly too small, which passes our bar of 25%. LAK's and HSE06's were 12% off. In amorphous InGaZnO₄, ZnGa₂O₄ and ZnAl₂O₄, seven separations of O 1s from a metal's line, less the same in that metal's own oxide, were 92% (0.23 eV) off in r²SCAN, which misses that bar, though the sources themselves scatter by 0.1 to 0.3 eV. The shifts of metal–metal bonds in GaSe and InSe had the right sign and were 33% too small, but are too few for a test. No shift at a vacancy or a hydride was checked.", "series": "XPS shifts: single H atoms in oxygen vacancies in amorphous InGaZnO₄ (cooled at 3 K/ps)", "cell": {"name": "cell 1, site 140", "atoms_with_no_defect": "In24 Ga24 Zn24 O96", "side_Å": 12.86, "film's_density_g/cm³": 5.88}, "charge": "−1", "hydrogen_is": "H on metal", "metals_about_the_vacant_site_in_the_perfect_film": "GaZn2", "atoms_within_4_Å_of_the_defect_or_described_below,_by_their_numbers_in_this_cell,_xyz_in_Å": "the vacant site: 0.22 -0.07 -0.23; H 167: 0.00 0.00 0.00; Ga 41: 0.35 0.32 1.53; Zn 60: -0.85 1.50 -0.77; O 84: 0.46 1.59 -2.13; Zn 57: -1.10 -2.41 -0.32; O 74: -1.25 0.82 2.34; O 162: 1.30 1.89 1.63; O 151: -1.48 -1.51 -1.97; O 155: 0.79 -1.21 2.51; O 154: -1.96 -1.60 1.40; O 163: -2.62 1.28 -0.07; Ga 35: 2.19 0.99 -2.17; Ga 29: -2.67 0.11 1.32; O 124: 3.02 -0.79 0.95; O 89: 2.74 -0.80 -2.06; O 144: 0.63 -3.29 0.11; O 159: 3.18 1.68 -0.78; Ga 31: -2.47 -0.02 -2.52; O 78: -0.78 3.46 -0.50; In 7: 2.11 -2.72 1.48; In 18: 3.33 1.35 1.37; Ga 38: 3.80 -1.31 -0.64; Zn 52: -0.99 -1.64 3.29; In 9: 0.32 3.77 1.24", "about_this_form": ["A wider search in r²SCAN has since found a lower form at this site and charge.", "Its H is bonded as at charge +1, and metals nearby trap the two further electrons. Except in Ga-rich films with no In, such forms nearly always lie over their site's form at +1 in HSE06, even with the Fermi level at the conduction edge.", "The film doesn't go back once this defect is undone, so its changes include a lasting rearrangement."], "atoms": [{"line": "O 1s of atom 84", "is": "the most changed O within 4 Å", "neighbours_(and_how_many_O_each_metal_has)": "Ga at 1.83 Å (4 O), Zn at 1.89 Å (3 O), Zn at 1.97 Å (4 O)", "from_the_defect_Å": 2.54, "in_the_perfect_film": "Ga at 1.87 Å (4 O), Ga at 1.92 Å (4 O), Zn at 2.10 Å (4 O), Zn at 2.11 Å (4 O)", "moved_from_there_Å": 0.41, "initial-state_shift_in_r²SCAN_eV": -0.38, "of_which_the_change_from_the_perfect_film_eV": -1.09, "shift_with_the_hole_eV": {"r²SCAN": -0.41, "LAK": -0.42, "HSE06": -0.45}}, {"line": "Ga 2p of atom 41", "is": "the nearest metal to an H on metal", "neighbours": "O at 1.83, 1.86 and 1.86 Å; H at 1.61 Å; nearest metal Zn at 2.85 Å", "from_the_defect_Å": 1.61, "in_the_perfect_film": "O at 1.80, 1.84, 1.87 and 1.90 Å; nearest metal Zn at 2.83 Å", "moved_from_there_Å": 0.04, "initial-state_shift_in_r²SCAN_eV": 0.33, "of_which_the_change_from_the_perfect_film_eV": 0.54, "shift_with_the_hole_eV": {"r²SCAN": 0.16, "LAK": 0.14, "HSE06": 0.18}}, {"line": "Ga 2p of atom 31", "is": "a metal with a share of the trapped electrons", "neighbours": "O at 1.86 and 1.87 Å; nearest metal Ga at 2.56 Å", "from_the_defect_Å": 3.53, "in_the_perfect_film": "O at 1.82, 1.86, 1.87 and 1.94 Å; nearest metal In at 2.84 Å", "moved_from_there_Å": 1.87, "s_electrons_gained_in_r²SCAN": 0.23, "initial-state_shift_in_r²SCAN_eV": 0.15, "of_which_the_change_from_the_perfect_film_eV": -0.03, "shift_with_the_hole_eV": {"r²SCAN": -0.36, "LAK": -0.38, "HSE06": -0.35}}], "other_atoms_within_4_Å": {"columns": "the atom (and its neighbours), its distance from the defect in Å, its initial-state shift in r²SCAN, and the change in that from the perfect film, in eV", "rows": ["Zn 60 (3 O and 1 H, was 4 O) 1.88 0.89 0.65", "Zn 57 (4 O) 2.67 0.55 0.49", "O 74 (InGa2) 2.78 -0.04 -0.03", "O 162 (In2Ga) 2.82 0.02 0.03", "O 151 (InGaZn) 2.83 0.20 0.42", "O 155 (InGaZn2) 2.89 0.50 0.04", "O 154 (GaZn3) 2.89 0.40 0.14", "O 163 (Ga2Zn) 2.92 -0.07 -0.46", "Ga 35 (4 O) 2.96 -0.44 -0.48", "Ga 29 (4 O, was 5 O) 2.98 0.08 -0.18", "O 124 (In2Ga) 3.12 -0.41 0.08", "O 89 (InGa2) 3.19 0.06 -0.22", "O 144 (In2GaZn) 3.26 0.31 -0.16", "O 159 (InGaZn) 3.49 -0.67 -0.24", "O 78 (In2Zn2) 3.58 -0.29 -0.44", "In 7 (5 O, was 6 O) 3.67 0.54 -0.07", "In 18 (6 O) 3.77 -0.31 -0.05", "Ga 38 (4 O) 3.81 -0.13 -0.07", "Zn 52 (4 O) 3.81 0.18 -0.18", "In 9 (5 O) 3.98 0.37 -0.03"]}, "initial-state_shifts_in_r²SCAN_of_the_cell's_95_O": {"mean_change_from_the_perfect_film_of_the_12_within_4_Å_eV": -0.16, "greatest_eV": {"here": 0.74, "at_the_same_sites_in_the_perfect_film": 0.87}, "number_over_+0.8_eV": {"here": 0, "at_the_same_sites_in_the_perfect_film": 1}}, "rough_addition_to_the_shifts_beside_the_defect_if_it_were_alone,_with_no_background_or_free_carriers,_as_a_point_charge_in_the_film's_calculated_static_permittivity_eV": -0.21, "mean_seconds_for_one_hole_on_16_vCPUs,_with_the_last_two_starting_from_r²SCAN's_orbitals": {"the start in PBEsol": 242, "r²SCAN": 405, "LAK": 423, "HSE06": 2470}, "run_times": ["r²SCAN ground state, with core levels and field gradients, in VASP, 2 runs (168 atoms): 471 to 904 s each on 16 vCPUs (Intel Xeon).", "single points with a core hole in r²SCAN, then LAK, then HSE06, in VASP, 3 runs (168 atoms): 2,921 to 4,217 s each on 16 vCPUs (AMD EPYC, Intel Xeon).", "LAK ground state, with core levels and field gradients, in VASP (168 atoms): 1,189 s on 16 vCPUs (AMD EPYC).", "HSE06 ground state, with core levels and field gradients, in VASP (168 atoms): 3,111 s on 16 vCPUs (AMD EPYC)."]}